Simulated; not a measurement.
{"formula": "C6H4ClIO", "space_group": "P2_1/c", "property": "spin–orbit splittings at the band edges", "method": {"name": "r²SCAN with spin–orbit coupling", "program": "dft", "known_error": "In our tests on 11 semiconductors with no atom heavier than tellurium, r²SCAN's split-off energies were typically 5% under the measured ones (in Carrier and Wei, arXiv:cond-mat/0403409), while its gaps are usually too narrow, and its spin splittings have had only one test against measurement (Sakano et al., arXiv:1205.3005)."}, "notes": ["The bands, and so the gap, were made self-consistent with spin–orbit coupling, with no atom moved.", "The crystal has an inversion, which with time reversal keeps every level twofold, so no band's spins are split.", "Coordinates of k are in the reciprocal axes of the conventional cell.", "The remaining notes are on the crystal's structure and ground state.", "In a crystal of molecules, the gap in r²SCAN+rVV10 was typically 35 to 45% narrower than by G₀W₀ in our tests."], "values": {"r²SCAN_gap_without_the_coupling_eV": 3.52, "r²SCAN_gap_with_the_coupling_eV": 3.49, "valence_top_at": "zone-boundary point k = (0.5, 0, 0)", "conduction_bottom_at": "Γ", "valence_spin_splitting_meV": 0, "valence_spin_splitting_coefficient_α_eV_Å": 0, "conduction_spin_splitting_meV": 0, "conduction_spin_splitting_coefficient_α_eV_Å": 0}, "structure": {"cell": {"a": 11.104, "b": 4.177, "c": 15.794, "beta": 107.08}, "sites": [["C", "4e", 0.1416, 0.1134, 0.1397], ["C", "4e", 0.1628, 0.5096, 0.7246], ["C", "4e", 0.2298, 0.0605, 0.0942], ["C", "4e", 0.2704, 0.6862, 0.7648], ["C", "4e", 0.339, 0.6134, 0.6344], ["C", "4e", 0.3578, 0.737, 0.7191], ["H", "4e", 0.0207, 0.2183, 0.2469], ["H", "4e", 0.0566, 0.2482, 0.1089], ["H", "4e", 0.286, 0.7199, 0.3311], ["H", "4e", 0.4422, 0.6264, 0.2495], ["O", "4e", 0.0764, 0.0336, 0.2707], ["I", "4e", 0.1889, 0.2403, 0.9653], ["Cl", "4e", 0.454, 0.6785, 0.5825]], "relaxed_in": "r²SCAN+rVV10", "starting_structure": "a measured one from the Crystallography Open Database"}, "ground_state": {"method": "r²SCAN+rVV10", "program": "dft", "energy_above_hull_meV_per_atom": 264, "magnetic_order": "none"}, "notes_on_the_results": {"notes": ["Without the coupling, neither edge is a threefold level that lies clear of the other bands, so no split-off energy is given.", "The remaining notes are on the crystal's structure and ground state.", "Its volume ends 5% smaller than in the measured structure from which it began. The calculation leaves out thermal and zero-point expansion."]}, "run_times": {"this_property": ["r²SCAN single point, 2 runs (52 atoms): 5 s (16 k-points) and 11 s (60 k-points) on 16 vCPUs (AMD EPYC).", "r²SCAN single point with band energies, 3 runs (52 atoms, 16 k-points): from 13 s (bands at 20 k-points) to 39 s (bands at 44 k-points) on 16 vCPUs, summing to 70 s.", "r²SCAN+SOC single point with band energies (52 atoms, 16 k-points, with a search for the band edges): 33 min on 16 vCPUs (AMD EPYC).", "Together these used 9.3 vCPU-hours."]}}